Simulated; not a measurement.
{"formula": "Hf2ZrCoIr2Al3", "space_group": "Amm2", "property": "magnetic ground state among collinear orders", "method": {"name": "r²SCAN", "program": "dft", "known_error": "On metals of V to Ni other than oxides and halides in our tests, it told rightly whether a magnet has a net moment or is an antiferromagnet in 82 of 96, made strong magnets' net moments 14% too large on average, and gave moments to 13 of 22 that have no magnetic order. Its competing phases and elements may have used any of our builds. Put on one zero, their energies agreed within 0.13 meV per atom in nine of ten, but about one magnetic run in fifty ended in another state."}, "notes": ["The moments are spins alone, and a site's is that within a sphere whose radius is about 0.4 of its atom's shortest bond.", "The values with spin–orbit coupling rest on a further run, with no atom moved and the spins started along c. All the others leave it out.", "The polarisation is averaged over about 0.1 eV.", "Moments that are too large can reverse the polarisation's sign, as they do in iron.", "r²SCAN puts the magnetic metals Cr, Fe and Co too low in energy beside many of their compounds, so one that has been made can seem unstable, most of all where that element is among its competing phases.", "In our tests r²SCAN made most magnetic metals' net moments too large, a few by over half. A weak moment can be several times too large, and even a large one may not be real."], "caution": "Some of these results are doubtful; see the notes after them.", "structure": {"cell": {"a": 3.285, "b": 12.552, "c": 7.215}, "sites": [["Hf", "4d", 0, 0.1975, 0], ["Zr", "2a", 0, 0, 0.406], ["Co", "2a", 0, 0, 0.8021], ["Ir", "4e", 0.5, 0.1679, 0.3017], ["Al", "2b", 0.5, 0, 0.0566], ["Al", "4e", 0.5, 0.1282, 0.6756]], "relaxed_in": "r²SCAN", "starting_structure": "a calculated one from the Open Quantum Materials Database"}, "values": {"magnetic_order": "ferromagnetic", "kind_of_order_is_decided_in_this_method": true, "net_moment_μB_per_formula_unit": 0.79, "magnetisation_T": 0.062, "site_moments_μB": {"Co": 0.91}, "spin_polarisation_at_fermi_level_percent": 5, "with_spin_orbit": {"sizes_of_spin_moments_μB": {"Co": 0.9}, "net_spin_moment_μB_per_formula_unit": 0.79}, "without_it_on_the_same_k_points": {"sizes_of_spin_moments_μB": {"Co": 0.92}, "net_spin_moment_μB_per_formula_unit": 0.85}, "list_of_orders": [{"order": "parallel spins", "energy_meV_per_magnetic_atom": 0}, {"order": "spins opposed in none of the Co–Co pairs at 3.29 Å, none at 7.22 Å and all at 7.24 Å", "energy_meV_per_magnetic_atom": 3.4}, {"order": "spins opposed in none of the Co–Co pairs at 3.29 Å, all at 7.22 Å and half at 7.24 Å", "energy_meV_per_magnetic_atom": 3.6}, {"order": "spins opposed in half of the Co–Co pairs at 3.29 Å, none at 7.22 Å and none at 7.24 Å", "energy_meV_per_magnetic_atom": 50}]}, "ground_state": {"method": "r²SCAN", "program": "dft", "energy_above_hull_meV_per_atom": 37}, "notes_on_the_results": {"notes": ["By their coarse meshes of k-points, the list's energies can be several meV off.", "This is the lowest state found from nine collinear starts. The list's distances and energies, per Co, are from rougher runs with fewer k-points, on the structure relaxed from parallel spins. With the full k-points, and relaxed only where that promised a gain, the best other state lies 4.2 meV per Co higher. The list leaves out further states, from +52 up."]}}